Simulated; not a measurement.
{"molecule": "Mo(OH)3", "what": "The cross section and rate for the ionisation of trihydroxomolybdenum by electrons, with its polarisability, in the gas", "formula": "H3MoO3", "ligands": {"OH": "hydroxo"}, "about": "Each species is calculated as one molecule in vacuum, in its lowest form found. Molecules are chosen to fill series, and some have never been made.", "series": ["The ions of M(OH)3, in the gas", "The ions of MoX3, in the gas", "The ions of MoCp₃₋ₙ(OH)ₙ, in the gas", "The ions of MoF₃₋ₙ(OH)ₙ, in the gas", "The ions of MoCl₃₋ₙ(OH)ₙ, in the gas", "The ions of Mo(OH)ₙ, in the gas"], "method": {"structure": "The lowest form found of the neutral, a quartet, from starts that the learned potential OrbMol-v2 proposed. It was relaxed in ωB97X-D3(BJ), in PySCF.", "cross_section": "The binary-encounter-Bethe (BEB) model of Kim and Rudd (Phys. Rev. A 50, 3954), a formula with no fitted constant, on the binding and kinetic energies of Hartree–Fock orbitals from PySCF 2.15.1. Those are in def2-TZVP. The level with the largest share (68%) of the orbital that ωB97X-D3(BJ)'s ion lacks is moved to ωB97M-V's vertical ionisation energy, as is any that lies above that, and the others keep Hartree–Fock's energies, which are often too deep. The rates depend strongly on those levels, so they're rougher than the peak. It's the total over all the ions that a collision gives, but leaves out excitation followed by autoionisation. Orbitals of like energies are listed together. Atoms beyond Ne have that basis uncontracted, and SBKJC core potentials, after Huo and Kim (Chem. Phys. Lett. 319, 576). Ionisation from those cores is left out.", "on_G₀W₀'s_levels": "The same sum, on ωB97X-D3(BJ)'s orbitals in that basis, with their binding energies from PySCF's G₀W₀ (density-fitted, by analytic continuation), and with no level moved. Each estimates a band of the photoelectron spectrum, without spin–orbit coupling, though beyond about 20 eV a real band often breaks up into satellites. Levels that DFT puts deeper than 40 eV only keep DFT's energies, and are marked so. A level's make-up is Löwdin's, in the free atoms' orbitals. Each spin has levels of its own, which only roughly stand for the ion's multiplets.", "dipole_and_polarisability": "ωB97M-V without its VV10 term, in PySCF, with all electrons in x2c-TZVPPall and diffuse functions. The polarisability is the electronic part alone, from the dipole in small static fields."}, "checks_against_measurements": ["On 1 measured peak cross section of a transition metal's compound, BEB on Hartree–Fock's levels is off by 0.30 Å² (2.0%), but that is too few to judge. BEB on G₀W₀'s levels is off by 9.7%.", "The rates, and the cross sections away from the peak, aren't checked.", "On 23 measured first photoelectron bands of transition metals' compounds (mostly closed shells), G₀W₀ is off by a mean of 0.25 eV (2.6%) and at most 0.7 eV, which passes the limit of 5% that was set beforehand. Their deeper levels aren't checked.", "On 16 measured polarisabilities (of hydrides, halides, three metallocenes and OsO4), ωB97M-V is off by a mean of 0.31 Å³ (3.6%), which passes the limit of 6% that was set beforehand, as do its trends. It had no case like this one, so this counts as unchecked."], "vertical_ionisation_energy_eV": {"ωB97M-V": 8.4, "PBE0-D3(BJ)": 8.37, "r²SCAN-D4": 8.14, "B2GP-PLYP-D3(BJ)": 8.31, "CCSD(T)": 8.4}, "Hartree–Fock_orbitals_[binding_eV,kinetic_eV,electrons]": [[10.2, 47.3, 1, "moved to the ionisation energy"], [10.9, 62.6, 2], [12.8, 59.4, 1], [13.3, 58.8, 4], [13.4, 59.8, 1], [14.4, 57.0, 3], [14.7, 56.5, 1], [15.1, 55.6, 2], [17.9, 54.1, 3], [18.4, 51.8, 3], [35.1, 74.3, 6], [47.3, 51.6, 1], [49.9, 49.9, 2], [53.8, 49.9, 2], [55.1, 49.5, 1], [80.9, 33.2, 1], [85.0, 32.7, 1], [559.0, 794.4, 6]], "BEB_cross_section_Å²": {"10 eV": 0.126, "12 eV": 0.357, "15 eV": 1.05, "20 eV": 2.94, "30 eV": 5.92, "50 eV": 8.63, "70 eV": 9.57, "100 eV": 9.76, "200 eV": 8.35, "500 eV": 5.2, "1000 eV": 3.23}, "its_peak": {"eV": 92, "Å²": 9.79}, "BEB_rate_coefficient_for_Maxwellian_electrons_m³_per_s": {"kT = 2 eV": {"value": 2.2e-16, "with_the_methods'_highest_and_lowest_ionisation_energies": [2.2e-16, 2.4e-16]}, "kT = 3 eV": {"value": 1.7e-15, "with_the_methods'_highest_and_lowest_ionisation_energies": [1.7e-15, 1.8e-15]}, "kT = 5 eV": {"value": 1.1e-14, "with_the_methods'_highest_and_lowest_ionisation_energies": [1.1e-14, 1.1e-14]}, "kT = 10 eV": {"value": 5.9e-14, "with_the_methods'_highest_and_lowest_ionisation_energies": [5.9e-14, 6e-14]}}, "on_G₀W₀'s_levels": {"G₀W₀_levels_[binding_eV,kinetic_eV,electrons,make-up]": [[8.4, 55.2, 1, "69% Mo 4d"], [8.4, 62.8, 1, "76% Mo 4d"], [8.8, 49.4, 1, "77% Mo 4d"], [11.5, 61.9, 2, "99% O 2p"], [11.8, 60.6, 3, "96% O 2p"], [11.9, 58.8, 1, "91% O 2p"], [12.5, 59.1, 1, "87% O 2p"], [12.9, 56.7, 3, "79% O 2p"], [13.2, 56.1, 2, "72% O 2p, 24% Mo 4d"], [16.4, 56.0, 3, "69% O 2p"], [16.8, 53.8, 3, "69% O 2p"], [30.3, 75.0, 6, "75% O 2s"], [43.6, 51.1, 1, "100% Mo 4p", "DFT's"], [45.2, 49.8, 2, "96% Mo 4p", "DFT's"], [47.0, 49.9, 3, "97% Mo 4p", "DFT's"], [72.0, 33.2, 1, "98% Mo 4s", "DFT's"], [73.9, 33.1, 1, "98% Mo 4s", "DFT's"], [522.8, 793.9, 6, "100% O 1s", "DFT's"]], "BEB_cross_section_Å²": {"10 eV": 0.288, "12 eV": 0.745, "15 eV": 2.13, "20 eV": 4.57, "30 eV": 7.91, "50 eV": 10.9, "70 eV": 11.8, "100 eV": 11.8, "200 eV": 9.9, "500 eV": 6.08, "1000 eV": 3.75}, "its_peak": {"eV": 84, "Å²": 11.9}, "BEB_rate_coefficient_for_Maxwellian_electrons_m³_per_s": {"kT = 2 eV": 4.4e-16, "kT = 3 eV": 3e-15, "kT = 5 eV": 1.7e-14, "kT = 10 eV": 8.3e-14}, "agreement": "Its first level, at 8.39 eV, is within 1% of ωB97M-V's vertical ionisation energy without its spin–orbit shift. Its peak is 22% above that on Hartree–Fock's levels, and its rate at kT = 3 eV is 81% above theirs."}, "in_ωB97M-V": {"dipole_moment_D": 1.11, "mean_polarisability_Å³": 8.04}, "atoms_in_ωB97X-D3(BJ)_Å": "Mo 0.000 0.000 0.000; O -0.396 -1.153 1.455; H 0.021 -1.068 2.317; O 1.494 -0.363 -1.116; H 1.426 -0.917 -1.900; O -1.106 1.501 -0.362; H -0.898 2.388 -0.055", "run_times": ["ωB97X-D3(BJ) relaxations of a neutral species, with its vibrations, and its single points in four functionals and with spin–orbit coupling, and its ions at that structure, its Hartree–Fock orbitals and its dipole in small fields, in PySCF (7 atoms): 886 s on 4 vCPUs (AMD EPYC).", "ωB97X-D3(BJ) single points of a neutral and its cation, with the neutral's Hartree–Fock orbitals and G0W0 levels, in PySCF (7 atoms): 46 s on 4 vCPUs (Intel Xeon)."]}